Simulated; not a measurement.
{"formula": "CoPaO4", "space_group": "P4/nbm", "property": "relaxed structure and formation energy", "method": {"name": "r²SCAN+U (U = 2.3 eV on Co)", "program": "dft", "known_error": "On oxides and halides with a U in our tests, it missed measured formation enthalpies by 0.03 eV per atom and volumes by 1% on average."}, "notes": ["A learned potential took the relaxation's first steps, and DFT finished it. No distortion of lower symmetry was looked for, except any that an order of spins or orbitals brings, so the crystal may be unstable against one.", "The values with spin–orbit coupling rest on a further run, with no atom moved and the spins started along c. All the others leave it out. With Pa to Cm we haven't tested the coupling's effect on the formation energy against measurement, and it can differ much between functionals and between programs.", "The hull is built from a list of measured and predicted phases of these elements, in the same method. Most of those were relaxed by a learned potential and then loosely by DFT, which in a few left the potential's cell as it was.", "The energies of the metals with a U, and of O₂, F₂ and Cl₂, each have a shift that is fitted to measured formation enthalpies.", "The formation energy is relative to Co's fitted energy, tetragonal Pa and O₂'s fitted energy.", "Few compounds of Pa have been made, so a missing competing phase is likelier than usual.", "Protactinium has no stable isotope, so this crystal is radioactive.", "In our tests on oxides, the gap in r²SCAN with a U missed measured ones by 0.5 eV on average, and was about as often too wide as too narrow.", "r²SCAN+U can choose the wrong magnetic order, or give one to a crystal that really has none."], "caution": "Some of these results are doubtful; see the notes after them.", "values": {"formation_energy_eV_per_atom": -2.728, "energy_above_hull_meV_per_atom": 87, "band_gap_eV": 1.52, "gap_is_direct": true, "least_direct_gap_eV": 1.52, "density_g_per_cm3": 8.32, "volume_Å3_per_atom": 11.78, "magnetic_order": "antiferromagnetic", "kind_of_order_is_decided_in_this_method": true, "net_moment_μB_per_formula_unit": 0.0, "formation_energy_with_spin_orbit_eV_per_atom": -2.745, "band_gap_with_spin_orbit_eV": 1.48, "dimensions_of_bonding": 3, "is_polar": false, "nearest_neighbours_Å": {"Co–O": 1.89, "Pa–O": 2.29}, "neighbours": {"Co": "4 O at 1.89 Å [CoO₄ tetrahedron, angles 95 to 117°]", "Pa": "8 O at 2.29 Å", "O": "1 Co at 1.89 Å and 2 Pa at 2.29 Å"}, "shortest_distances_of_other_pairs_Å": {"Co–Pa": 3.65, "Co–Co": 3.77, "Pa–Pa": 3.77}, "lowest_mixture_of_other_formulas": [{"formula": "Pa2O5", "space_group": "R-3m", "share_of_atoms": 0.583, "formation_energy_eV_per_atom": -3.954, "structure_is_from": "our own calculations"}, {"formula": "Co3O4", "space_group": "Fd-3m", "share_of_atoms": 0.389, "formation_energy_eV_per_atom": -1.309, "structure_is_from": "the Materials Project"}, {"formula": "O2", "share_of_atoms": 0.028}], "energy_above_that_mixture_meV_per_atom": 87}, "structure": {"origin_choice": 2, "cell": {"a": 5.326, "c": 4.983}, "sites": [["Co", "2c", 0.75, 0.25, 0], ["Pa", "2b", 0.25, 0.25, 0.5], ["O", "8m", 0.0653, 0.9347, 0.2576]], "relaxed_in": "r²SCAN+U (U = 2.3 eV on Co)", "before_relaxation": {"source": "a calculated one from the Alexandria database", "space_group": "P4/nbm", "origin_choice": 2, "cell": {"a": 5.359, "c": 5.018}, "sites": [["Co", "2c", 0.75, 0.25, 0], ["Pa", "2b", 0.25, 0.25, 0.5], ["O", "8m", 0.066, 0.934, 0.2591]]}}, "notes_on_the_results": {"notes": ["Through its 4 O, Co shares corners with 8 Pa. Through its 8 O, Pa shares edges with 4 Pa, and corners with 8 Co.", "Another structure of this formula, one built by analogy in space group Imma, lies 59 meV per atom above the crystal.", "Occupations of the d shells' natural orbitals, out of 1 for each spin, with U = 2.3 eV on Co: Co, majority 1.00, 0.99 × 4 and minority 0.99, 0.29 × 2, 0.22, 0.15.", "The electrons with a U may settle in several states, and this is the lowest that a search found in this cell.", "The band gap is direct, at M. The conduction bands are as low at a point near k = (0.38, 0.38, 0), to within 0.01 eV. Here k is in the reciprocal axes of the conventional cell."]}, "run_times": {"relaxation_and_ground_state": ["The learned potential PET-OMat, first guess at the structure, which DFT may not use (12 atoms): 9 s on 4 vCPUs (AMD EPYC).", "r²SCAN+U single point, 18 runs: from 9 s (12 atoms, 72 k-points, light settings) to 70 s (24 atoms, 45 k-points, spin-polarised, light settings) on 4 vCPUs, summing to 8.8 min.", "r²SCAN+U single point, 2 runs (24 atoms, spin-polarised, light settings): 11 s (54 k-points) and 12 s (48 k-points) on 16 vCPUs (AMD EPYC).", "r²SCAN+U search for the lowest filling of the orbitals, 2 runs (12 atoms, 3×3×3 k-mesh, spin-polarised, light settings): 22 to 64 s each on 4 vCPUs (Intel Xeon).", "r²SCAN+U relaxation (12 atoms, 72 k-points, spin-polarised, 7 steps): 49 s on 4 vCPUs (AMD EPYC).", "r²SCAN+U relaxation (12 atoms, 250 k-points, spin-polarised, 6 steps): 50 s on 16 vCPUs (AMD EPYC).", "r²SCAN+U single point with band energies (12 atoms, 250 k-points, bands at 63 k-points, spin-polarised): 33 s on 16 vCPUs (Intel Xeon).", "r²SCAN+U single point with band energies, 2 runs (12 atoms, spin-polarised): 20 s (48 k-points, bands at 12 k-points) and 49 s (250 k-points, bands at 10 k-points) on 4 vCPUs (AMD EPYC).", "r²SCAN+U+SOC single point with band energies (12 atoms, 48 k-points, bands at 12 k-points): 2.8 min on 4 vCPUs (Intel Xeon).", "Together these used 88 vCPU-minutes."]}}